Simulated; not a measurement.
{"formula": "Sr3Ni2Zn2P4", "space_group": "P-3m1", "property": "plasma frequency and Fermi velocity", "method": {"name": "r²SCAN", "program": "The DFT code and BoltzTraP2 26.3.1", "known_error": "In our tests on 28 metals, its plasma frequencies missed the measured ones by 13% in the median and were mostly too high, most of all in the magnets Fe and FeSn, at 1.7 and 2.6 times the measured."}, "notes": ["BoltzTraP2 interpolated the bands from 294 irreducible k-points. The sums over the Fermi surface are at 300 K, without spin–orbit coupling. The plasma frequency is Drude's, unscreened. All electrons are taken to have one mean free path λ, which isn't calculated. Correlations that make electrons heavier are left out.", "These are the figures of the magnetic order that is given, and can change much with that order."], "caution": "Some of these results are doubtful; see the notes after them.", "structure": {"cell": {"a": 3.979, "c": 16.094}, "sites": [["Sr", "1a", 0, 0, 0], ["Sr", "2c", 0, 0, 0.2761], ["Ni", "2d", "1/3", "2/3", 0.138], ["Zn", "2d", "1/3", "2/3", 0.557], ["P", "2d", "1/3", "2/3", 0.3999], ["P", "2d", "1/3", "2/3", 0.8614]], "relaxed_in": "r²SCAN", "starting_structure": "a calculated one from the Alexandria database"}, "values": {"plasma_frequency_eV": 3.1, "rms_fermi_velocity_1e5_m_per_s": 4.42, "resistivity_times_mean_free_path_1e-16_ohm_m2": 26.9, "lowest_plasma_frequency_eV": 0.11, "highest_plasma_frequency_eV": 3.8, "resistivity_times_mean_free_path_along_best_axis_1e-16_ohm_m2": 17.9, "resistivity_times_mean_free_path_along_worst_axis_1e-16_ohm_m2": null, "spin_polarisation_of_current_percent": -8}, "ground_state": {"method": "r²SCAN", "program": "dft", "energy_above_hull_meV_per_atom": 52, "magnetic_order": "ferromagnetic", "kind_of_order_is_decided_in_this_method": false}, "notes_on_the_results": {"notes": ["The plasma frequency is 3.80 eV in the ab plane and 0.11 along c, with a root mean square of 3.10.", "The resistivity times λ is 17.9 × 10⁻¹⁶ Ω m² in the ab plane and 14000 along c, with a harmonic mean of 26.9. A product of over 999 isn't given as a value, since it is only rough, and the k-mesh's noise can make it far too low.", "The mean plasma frequency is 2.10 eV for the majority spin and 2.28 eV for the minority spin, which add in squares. In these sums the two spins have 0.11 and 0.27 states per eV and atom, with root-mean-square velocities of 5.55 and 3.86 × 10⁵ m/s. With one relaxation time, the current's spin polarisation is 8%, in favour of the minority spin.", "A plasma frequency under 0.2 eV may be mostly the k-mesh's noise.", "The remaining notes are on the crystal's structure and ground state.", "The magnetic order is undecided, since the lowest states are too close to rank with confidence. DFT often gives a metal weak moments that the real one lacks, so this one's may not be real."]}, "run_times": {"this_property": ["r²SCAN single point with band energies, 5 runs (11 atoms, 588 k-points, spin-polarised): from 21 s (bands at 48 k-points) to 51 s (bands at 320 k-points) on 16 vCPUs (AMD EPYC), summing to 2.7 min.", "BoltzTraP2, band interpolation and Boltzmann transport, 3 runs (11 atoms, 12 bands): from 5 s (294 irreducible k-points) to 6 s (123 irreducible k-points) on 4 vCPUs (AMD EPYC), summing to 17 s.", "Together these used 45 vCPU-minutes."]}}